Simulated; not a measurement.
{"formula": "Fe4Rh3Ir", "space_group": "Pmmm", "property": "magnetic ground state among collinear orders", "method": {"name": "r²SCAN", "program": "dft", "known_error": "On metals of V to Ni other than oxides and halides in our tests, it told rightly whether a magnet has a net moment or is an antiferromagnet in 82 of 96, made strong magnets' net moments 14% too large on average, and gave moments to 13 of 22 that have no magnetic order. Its competing phases and elements may have used any of our builds. Put on one zero, their energies agreed within 0.13 meV per atom in nine of ten, but about one magnetic run in fifty ended in another state."}, "notes": ["The moments are spins alone, and a site's is that within a sphere whose radius is about 0.4 of its atom's shortest bond.", "A label such as Fe1 counts that element's sites, in the structure's order.", "The values with spin–orbit coupling rest on a further run, with no atom moved and the spins started along c. All the others leave it out.", "Moments that are too large can reverse the polarisation's sign, as they do in iron.", "r²SCAN puts the magnetic metals Cr, Fe and Co too low in energy beside many of their compounds, so one that has been made can seem unstable, most of all where that element is among its competing phases.", "In our tests r²SCAN made most magnetic metals' net moments too large, a few by over half. A weak moment can be several times too large, and even a large one may not be real.", "The magnetic orders were compared without spin–orbit coupling, which is strong on Rh and Ir, and can change which is lowest."], "caution": "Some of these results are doubtful; see the notes after them.", "values": {"magnetic_order": "ferromagnetic", "kind_of_order_is_decided_in_this_method": true, "net_moment_μB_per_formula_unit": 17.62, "magnetisation_T": 1.91, "site_moments_μB": {"Fe1": 3.45, "Fe2": 3.39, "Fe3": 3.42, "Rh1": 1.11, "Rh2": 1.13, "Ir": 0.99}, "spin_polarisation_at_fermi_level_percent": -81, "with_spin_orbit": {"sizes_of_spin_moments_μB": {"Fe": 3.45, "Rh": 1.15, "Ir": 0.99}, "net_spin_moment_μB_per_formula_unit": 17.84}, "without_it_on_the_same_k_points": {"sizes_of_spin_moments_μB": {"Fe": 3.46, "Rh": 1.15, "Ir": 1.02}, "net_spin_moment_μB_per_formula_unit": 17.92}, "list_of_orders": [{"order": "parallel spins", "energy_meV_per_magnetic_atom": 0}, {"order": "spins opposed in all of the Fe1–Fe1 pairs at 2.99 Å, all of the Fe1–Fe3 pairs at 3.00 Å and all of the Fe2–Fe3 pairs at 3.00 Å", "energy_meV_per_magnetic_atom": 13.0}, {"order": "spins opposed in all of the Fe1–Fe1 pairs at 2.99 Å, none of the Fe1–Fe3 pairs at 3.00 Å and none of the Fe2–Fe3 pairs at 3.00 Å", "energy_meV_per_magnetic_atom": 61}]}, "structure": {"cell": {"a": 2.994, "b": 4.238, "c": 8.479}, "sites": [["Fe", "1a", 0, 0, 0], ["Fe", "1c", 0, 0, 0.5], ["Fe", "2r", 0, 0.5, 0.25], ["Rh", "1f", 0.5, 0.5, 0], ["Rh", "2s", 0.5, 0, 0.248], ["Ir", "1h", 0.5, 0.5, 0.5]], "relaxed_in": "r²SCAN", "starting_structure": "a calculated one from the Alexandria database"}, "ground_state": {"method": "r²SCAN", "program": "dft", "energy_above_hull_meV_per_atom": 11}, "notes_on_the_results": {"notes": ["By their coarse meshes of k-points, the list's energies can be several meV off.", "The polarisation is averaged over about 0.1 eV, and is negative since it favours the minority spin.", "The crystal's relaxation moved far from the starting structure.", "This is the lowest state found from 28 collinear starts. The list's distances and energies, per Fe, are from rougher runs with fewer k-points, on the structure relaxed from parallel spins. With the two compared states relaxed and with the full k-points, the best other state lies 11.7 meV per Fe higher. The list leaves out further states, from +64 up."]}}